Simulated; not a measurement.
{"material": "amorphous SiO₂/largely crystalline HfO₂ with an oxide layer of 75% Sc and 25% Y", "family": "dipole layers between amorphous silica and largely crystalline hafnia", "design": {"dopant": "Y", "codopant": "Sc", "share": 75}, "added_cations_1e14_per_cm2": {"Sc": 5.44, "Y": 1.81}, "method": "Learned potentials made this structure. NEP89 quenched the two films, and PET-MAD relaxed them, and then, with every mass set to 25 u, melted the middle of the stack at 5000 K, held it at 3200 K for 4.5 ps, cooled it to 1400 K in 9 ps and then to 100 K, and relaxed it. r²SCAN at 500 eV (PAW, Γ point, dipole correction) then relaxed it for up to 12 steps, towards 0.12 eV/Å. Atoms tagged 0 stayed where the potentials put them, and those tagged 2 moved as one body. The undoped stacks' and crystalline oxides' values were calculated beforehand in the DFT code, with the same PAW files. A threshold shift is the vacuum step of a blank, which is the same stack with a layer of HfO₂, less this stack's.", "check_against_measurements": "This method missed its check: for six elements, differences between mean shifts were 0.32 V off, where 0.25 was allowed and predicting no change gives 0.44. That supports a large change's direction, and not its size. The other quantities are unchecked. Measured with Sc alone, in other stacks: −0.05 V for a whole film of its oxide, with fixed charge taken out (Adachi et al., ECS Transactions 11(4), 157, 2007). Measured with Y alone, in other stacks: −0.14 V for 0.1 nm of its oxide, and −0.22 V for 0.7 nm (Zheng et al., IEEE Transactions on Electron Devices, 2022).", "limits": "There is no silicon channel, gate metal or fixed charge, and the layer was put at the interface by hand. The potentials have no explicit long-range electrostatics. PET-MAD's energies favour large dipoles more than r²SCAN's do, so it probably exaggerates differences between layers. The slab's free faces can set its gap. The melt's height is fixed by an assumed volume for each oxide, which the added thickness mostly repeats.", "note": "This is one small glass. Its step scatters from glass to glass by 0.6 to 1.2 V, depending on the layer, so only the mean of many is a prediction. A state's shares are as the DFT code divides it among the atoms, and another division would give other shares.", "zero_of_the_shifts": "The blank only adds HfO₂ to HfO₂, which should shift nothing, yet its vacuum step lies 0.26 ± 0.05 V from that of the stack with no layer, for an unknown cause. So the zero of these shifts is unsure by about that much, and those from the blank were mostly more negative than the measured ones. This layer's mean shift is negative from the blank and positive from the stack with no layer, so the calculation doesn't show which way it moves a threshold.", "threshold_shift_of_all_cells_V": {"mean": -0.136, "standard_error": 0.066, "cells": 128, "mean_from_the_stack_with_no_layer": 0.129}, "r2SCAN": {"vacuum_step_hafnia_less_silica_eV": -0.165, "slab_gap_eV": 4.002, "highest_filled_state_shares": {"Si": 0.0, "O": 0.95, "Hf": 0.05, "Y": 0.0, "Sc": 0.0}, "lowest_empty_state_shares": {"Si": 0.0, "O": 0.45, "Hf": 0.53, "Y": 0.0, "Sc": 0.02}, "threshold_shift_V": -1.767, "largest_force_left_eV_per_angstrom": 0.11, "dopants": {"Sc": {"effective_coordination_number": 4.95, "oxygen_bond_angstrom": 2.082, "share_of_its_oxygens_on_Si": 0.45, "share_of_its_oxygens_on_Hf": 0.5}, "Y": {"effective_coordination_number": 5.36, "oxygen_bond_angstrom": 2.285, "share_of_its_oxygens_on_Si": 0.91, "share_of_its_oxygens_on_Hf": 0.27}}, "Si_O_Si_bridges": 39, "oxygens_on_one_Si": 18, "O_O_bonds": 0}, "structure_from_the_learned_potentials": {"cell_angstrom": [10.5, 10.5, 29.0], "elements": "Si O O O O Si Si O O O Si O Si O O Si Si O Si Si O O O O O O O Si O O Si O O O O O O O Si O Si Si O O Si O Si O O O O Si O O O O Si O O O Si O O Si O O Si O O Si Si Si O Hf Hf O O O O O O O O Hf O Hf O O O O O Hf O Hf O Hf O O O O O Hf Hf O O Hf Hf O O O O O Hf Hf O O O O Hf Hf O O O O Hf Hf O O O O Hf Hf O O Hf Hf O Hf Hf O O O Hf O Y O O Y O O Sc O Sc Sc O Sc O O O Sc Sc O O O", "tags": "00000101101101110010101010110010110000110110010101101101111000011010010022122212111111222121212112212111221211122211112212211211122222211221221111111111111111111111", "positions_angstrom": [[2.89, 8.423, 5.985], [7.888, 6.806, 6.334], [8.286, 2.009, 7.312], [9.665, 8.575, 5.837], [4.387, 8.602, 5.41], [5.009, 0.019, 13.035], [6.776, 9.222, 8.867], [4.237, 3.766, 9.705], [4.046, 10.172, 11.777], [8.072, 8.752, 8.003], [8.553, 9.777, 15.734], [0.147, 2.206, 11.586], [1.938, 3.24, 7.052], [6.516, 0.028, 9.772], [1.347, 1.826, 16.355], [9.232, 5.693, 10.156], [1.843, 8.073, 8.526], [3.144, 2.26, 6.573], [9.69, 3.426, 12.273], [1.388, 6.0, 6.527], [6.055, 2.224, 10.78], [4.971, 0.527, 5.82], [2.27, 2.788, 14.232], [1.742, 9.541, 5.628], [2.376, 3.685, 11.52], [8.966, 5.626, 8.522], [9.417, 4.246, 10.885], [5.234, 5.38, 14.899], [0.643, 9.047, 7.985], [0.4, 2.81, 6.748], [10.154, 1.101, 10.45], [2.182, 4.626, 6.289], [6.553, 7.615, 12.587], [5.197, 9.294, 14.067], [7.006, 9.18, 5.575], [5.868, 2.868, 6.264], [1.496, 6.551, 8.059], [10.315, 5.756, 6.23], [0.993, 9.193, 14.586], [8.573, 8.717, 11.2], [8.16, 8.385, 6.409], [7.024, 0.946, 11.041], [1.651, 8.069, 15.566], [10.125, 0.452, 6.358], [8.85, 5.644, 6.898], [2.828, 1.53, 10.185], [0.329, 9.528, 6.447], [7.822, 6.183, 10.813], [4.987, 1.571, 8.324], [0.558, 10.391, 10.949], [1.962, 10.492, 14.321], [9.874, 1.693, 7.329], [2.273, 8.497, 9.991], [7.728, 8.861, 14.652], [2.157, 7.042, 5.55], [4.61, 5.347, 16.386], [7.363, 7.674, 11.179], [5.889, 6.976, 15.076], [8.372, 2.788, 12.983], [5.635, 9.435, 7.74], [4.702, 1.822, 6.731], [6.578, 3.609, 8.626], [3.113, 8.473, 7.602], [6.384, 8.197, 14.081], [6.308, 8.086, 9.93], [1.97, 3.516, 8.637], [2.752, 3.173, 10.042], [10.328, 1.296, 8.814], [8.047, 4.34, 6.434], [5.461, 2.807, 9.411], [7.188, 3.207, 7.156], [5.518, 9.542, 6.127], [3.448, 2.114, 21.762], [10.447, 0.643, 23.156], [3.153, 6.537, 19.762], [6.943, 2.113, 21.767], [5.192, 4.601, 23.532], [5.198, 7.042, 23.583], [5.032, 8.519, 19.994], [5.199, 9.85, 23.528], [8.562, 1.105, 10.726], [8.646, 8.852, 19.792], [7.147, 6.295, 17.695], [5.423, 2.196, 18.126], [9.73, 6.17, 16.769], [10.385, 4.557, 19.485], [10.444, 4.641, 21.575], [10.442, 7.365, 21.77], [10.453, 9.892, 21.571], [10.117, 0.843, 18.509], [1.7, 9.848, 23.526], [5.217, 6.966, 17.426], [3.445, 4.642, 21.577], [1.512, 2.023, 18.36], [10.445, 2.116, 21.769], [6.98, 4.767, 19.454], [5.691, 8.899, 17.665], [3.446, 7.362, 21.773], [8.693, 4.601, 23.531], [8.65, 3.45, 19.921], [6.95, 7.361, 21.764], [3.564, 9.604, 18.788], [1.31, 6.664, 16.842], [8.864, 5.976, 19.556], [1.7, 1.789, 23.579], [3.448, 0.643, 23.154], [3.328, 1.337, 15.734], [8.692, 7.045, 23.59], [7.22, 1.066, 18.471], [3.342, 10.272, 16.933], [4.946, 0.512, 19.228], [3.452, 9.887, 21.572], [6.946, 5.895, 23.159], [8.694, 3.231, 22.058], [5.54, 3.373, 19.82], [5.353, 1.963, 16.09], [6.617, 4.476, 14.86], [2.004, 8.343, 19.99], [6.945, 0.645, 23.158], [8.695, 8.481, 22.055], [3.258, 7.47, 17.921], [1.693, 4.597, 23.531], [8.7, 9.854, 23.523], [7.176, 3.653, 17.714], [6.66, 9.799, 19.196], [1.695, 8.478, 22.055], [3.412, 2.385, 17.758], [1.572, 5.13, 15.6], [1.947, 0.272, 19.304], [5.193, 1.794, 23.585], [5.195, 3.233, 22.057], [5.199, 8.479, 22.056], [1.689, 7.04, 23.585], [6.946, 9.891, 21.574], [10.441, 5.893, 23.161], [8.887, 7.451, 18.142], [1.45, 3.272, 19.957], [1.696, 3.231, 22.055], [3.443, 5.893, 23.162], [8.13, 0.85, 15.764], [8.694, 1.794, 23.584], [6.947, 4.639, 21.576], [0.198, 9.701, 19.434], [0.25, 8.211, 18.086], [3.784, 10.129, 9.717], [10.441, 3.447, 17.796], [6.545, 0.397, 12.494], [2.218, 1.291, 12.513], [0.13, 4.133, 13.398], [1.518, 5.768, 18.878], [0.526, 3.425, 15.478], [10.452, 6.668, 10.484], [7.33, 2.427, 14.644], [2.31, 4.55, 13.419], [0.641, 8.472, 13.186], [8.002, 4.939, 16.307], [8.898, 3.272, 15.719], [4.277, 1.249, 13.744], [5.023, 5.934, 19.197], [8.738, 2.06, 17.599], [0.093, 8.453, 11.345], [10.113, 9.677, 15.343], [8.242, 9.124, 17.197], [4.18, 5.195, 13.734]]}, "structure_after_r2SCAN": {"cell_angstrom": [10.5, 10.5, 29.0], "elements": "Si O O O O Si Si O O O Si O Si O O Si Si O Si Si O O O O O O O Si O O Si O O O O O O O Si O Si Si O O Si O Si O O O O Si O O O O Si O O O Si O O Si O O Si O O Si Si Si O Hf Hf O O O O O O O O Hf O Hf O O O O O Hf O Hf O Hf O O O O O Hf Hf O O Hf Hf O O O O O Hf Hf O O O O Hf Hf O O O O Hf Hf O O O O Hf Hf O O Hf Hf O Hf Hf O O O Hf O Y O O Y O O Sc O Sc Sc O Sc O O O Sc Sc O O O", "tags": "00000101101101110010101010110010110000110110010101101101111000011010010022122212111111222121212112212111221211122211112212211211122222211221221111111111111111111111", "positions_angstrom": [[2.89, 8.423, 5.985], [7.888, 6.806, 6.334], [8.286, 2.009, 7.312], [9.665, 8.575, 5.837], [4.387, 8.602, 5.41], [4.962, -0.058, 12.925], [6.776, 9.222, 8.867], [4.243, 3.76, 9.71], [4.102, 10.003, 11.644], [8.072, 8.752, 8.003], [8.49, 9.707, 15.522], [0.049, 2.116, 11.56], [1.938, 3.24, 7.052], [6.415, -0.034, 9.83], [1.238, 1.688, 16.053], [9.199, 5.602, 10.144], [1.843, 8.073, 8.526], [3.144, 2.26, 6.573], [9.542, 3.328, 12.157], [1.388, 6.0, 6.527], [6.07, 2.214, 10.769], [4.971, 0.527, 5.82], [2.166, 2.739, 14.021], [1.742, 9.541, 5.628], [2.254, 3.642, 11.42], [8.966, 5.626, 8.522], [9.321, 4.099, 10.734], [5.136, 5.277, 14.59], [0.643, 9.047, 7.985], [0.4, 2.81, 6.748], [10.114, 1.023, 10.413], [2.182, 4.626, 6.289], [6.449, 7.624, 12.414], [5.152, 9.254, 13.994], [7.006, 9.18, 5.575], [5.868, 2.868, 6.264], [1.496, 6.551, 8.059], [10.315, 5.756, 6.23], [0.929, 9.122, 14.401], [8.537, 8.637, 11.017], [8.16, 8.385, 6.409], [7.009, 0.927, 11.053], [1.649, 8.006, 15.323], [10.125, 0.452, 6.358], [8.85, 5.644, 6.898], [2.879, 1.503, 10.117], [0.329, 9.528, 6.447], [7.792, 6.091, 10.811], [4.987, 1.571, 8.324], [0.562, 10.343, 10.888], [1.878, 10.412, 14.082], [9.874, 1.693, 7.329], [2.25, 8.466, 9.993], [7.705, 8.725, 14.464], [2.157, 7.042, 5.55], [4.518, 5.221, 16.076], [7.319, 7.601, 11.054], [5.816, 6.869, 14.835], [8.201, 2.643, 12.751], [5.635, 9.435, 7.74], [4.702, 1.822, 6.731], [6.578, 3.609, 8.626], [3.113, 8.473, 7.602], [6.318, 8.141, 13.924], [6.291, 7.986, 9.796], [1.97, 3.516, 8.637], [2.76, 3.146, 10.004], [10.328, 1.296, 8.814], [8.047, 4.34, 6.434], [5.466, 2.802, 9.413], [7.188, 3.207, 7.156], [5.518, 9.542, 6.127], [3.399, 1.998, 21.352], [10.399, 0.527, 22.745], [3.125, 6.395, 19.404], [6.895, 1.997, 21.357], [5.144, 4.485, 23.122], [5.15, 6.926, 23.173], [4.995, 8.372, 19.574], [5.151, 9.734, 23.118], [8.524, 0.942, 10.609], [8.603, 8.71, 19.449], [7.09, 6.219, 17.343], [5.361, 2.093, 17.799], [9.668, 6.038, 16.45], [10.33, 4.473, 19.101], [10.396, 4.525, 21.165], [10.393, 7.249, 21.36], [10.404, 9.776, 21.161], [10.046, 0.763, 18.191], [1.652, 9.731, 23.116], [5.153, 6.882, 17.059], [3.396, 4.526, 21.167], [1.444, 1.901, 18.029], [10.397, 2.0, 21.359], [6.883, 4.701, 19.068], [5.61, 8.813, 17.24], [3.397, 7.246, 21.362], [8.645, 4.485, 23.121], [8.613, 3.31, 19.463], [6.901, 7.244, 21.354], [3.509, 9.485, 18.454], [1.263, 6.577, 16.553], [8.786, 5.868, 19.225], [1.651, 1.673, 23.169], [3.4, 0.527, 22.744], [3.228, 1.272, 15.467], [8.643, 6.929, 23.18], [7.154, 0.995, 18.139], [3.265, 10.186, 16.615], [4.902, 0.386, 18.854], [3.403, 9.771, 21.162], [6.897, 5.779, 22.749], [8.645, 3.115, 21.647], [5.467, 3.275, 19.455], [5.354, 1.888, 15.752], [6.512, 4.383, 14.507], [1.948, 8.22, 19.592], [6.896, 0.529, 22.748], [8.647, 8.365, 21.645], [3.206, 7.338, 17.569], [1.645, 4.481, 23.121], [8.651, 9.738, 23.113], [7.053, 3.597, 17.349], [6.633, 9.687, 18.755], [1.646, 8.362, 21.645], [3.349, 2.287, 17.403], [1.512, 5.056, 15.296], [1.885, 0.163, 18.955], [5.145, 1.678, 23.175], [5.146, 3.117, 21.647], [5.15, 8.363, 21.646], [1.641, 6.924, 23.175], [6.898, 9.775, 21.164], [10.392, 5.777, 22.75], [8.821, 7.323, 17.82], [1.399, 3.188, 19.572], [1.648, 3.115, 21.645], [3.394, 5.777, 22.752], [8.044, 0.752, 15.493], [8.645, 1.678, 23.174], [6.898, 4.522, 21.166], [0.138, 9.602, 19.051], [0.175, 8.094, 17.719], [3.824, 10.079, 9.63], [10.424, 3.37, 17.424], [6.522, 0.386, 12.506], [2.128, 1.251, 12.346], [-0.062, 4.087, 13.265], [1.469, 5.664, 18.533], [0.406, 3.339, 15.252], [10.441, 6.525, 10.516], [7.144, 2.276, 14.458], [2.188, 4.544, 13.278], [0.518, 8.371, 13.04], [7.913, 4.872, 15.923], [8.774, 3.17, 15.466], [4.168, 1.186, 13.52], [4.99, 5.807, 18.835], [8.662, 2.063, 17.386], [0.069, 8.379, 11.204], [10.061, 9.597, 15.182], [8.15, 9.089, 17.0], [4.077, 5.18, 13.423]]}, "run_times": ["melt and quench of 2 cells with the learned potential PET-MAD, 64 runs (164 atoms): 3,015 to 5,520 s each on 4 vCPUs (AMD EPYC, Intel Xeon).", "r²SCAN relaxation, 128 runs (164 atoms): 101 to 997 s each on 16 vCPUs (AMD EPYC, Intel Xeon).", "HSE06 single point, 4 runs (164 atoms): 421 to 898 s each on 16 vCPUs (AMD EPYC, Intel Xeon)."]}